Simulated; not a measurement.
{"formula": "Ca2LuBiO6", "space_group": "P2_1/c", "property": "relaxed structure and formation energy", "method": {"name": "r²SCAN", "program": "dft", "known_error": "On oxides and halides in our tests, it missed measured formation enthalpies by 0.07 eV per atom and volumes by 1% on average. Its competing phases and elements may have used any of our builds. Put on one zero, their energies agreed within 0.13 meV per atom in nine of ten, but about one magnetic run in fifty ended in another state."}, "notes": ["A learned potential took the relaxation's first steps, and DFT finished it. No distortion of lower symmetry was looked for, except any that an order of spins or orbitals brings, so the crystal may be unstable against one.", "The values with spin–orbit coupling rest on a further run, with no atom moved. All the others leave it out. In our tests on four compounds of Pb, formation energies lay 0.12 eV per atom below measured enthalpies on average without the coupling, and 0.03 below with it.", "The hull is built from a list of measured and predicted phases of these elements, in the same method. Most of those were relaxed by a learned potential and then loosely by DFT, which in a few left the potential's cell as it was.", "Without spin–orbit coupling, which lowers free atoms of Tl, Pb, Bi and Po, the cohesive energy is too high.", "A label such as O1 counts that element's sites, in the structure's order.", "The formation energy is relative to fcc Ca, hcp Lu (ferromagnetic in r²SCAN, unlike the real metal; the moments lower that metal by about 25 meV per Lu atom), rhombohedral Bi and O₂ molecules.", "Our list of phases has no other structure of this formula, so none was compared.", "The gap in r²SCAN is typically 20 to 30% too narrow, by our tests.", "With spin–orbit coupling a gap in r²SCAN is usually too narrow, so it needn't be nearer the real one than the gap without."], "values": {"formation_energy_eV_per_atom": -2.678, "energy_above_hull_meV_per_atom": 0, "cohesive_energy_eV_per_atom": 5.46, "band_gap_eV": 2.54, "gap_is_direct": false, "least_direct_gap_eV": 2.66, "density_g_per_cm3": 6.9, "volume_Å3_per_atom": 13.48, "magnetic_order": "none", "formation_energy_with_spin_orbit_eV_per_atom": -2.631, "band_gap_with_spin_orbit_eV": 2.42, "least_direct_gap_with_spin_orbit_eV": 2.51, "dimensions_of_bonding": 3, "is_polar": false, "nearest_neighbours_Å": {"Bi–O": 2.1, "Lu–O": 2.18, "Ca–O": 2.33}, "neighbours": {"Ca": "8 O at 2.33 to 2.94 Å [1 more O at 3.46 Å]", "Lu": "6 O (2 at 2.18, 2 at 2.19 and 2 at 2.21 Å) [LuO₆ octahedron, angles 87 to 93°]", "Bi": "6 O (4 at 2.10 and 2 at 2.11 Å) [BiO₆ octahedron]", "O1": "1 Bi at 2.11 Å, 1 Lu at 2.21 Å and 2 Ca at 2.33 and 2.42 Å", "O2": "1 Bi at 2.10 Å, 1 Lu at 2.18 Å and 3 Ca (1 at 2.36, 1 at 2.67 and 1 at 2.92 Å)", "O3": "1 Bi at 2.10 Å, 1 Lu at 2.19 Å and 3 Ca (1 at 2.35, 1 at 2.66 and 1 at 2.94 Å)"}, "shortest_distances_of_other_pairs_Å": {"Ca–Lu": 3.31, "Ca–Bi": 3.31, "Ca–Ca": 3.95}, "lowest_mixture_of_other_formulas": [{"formula": "Ca4Bi2O9", "space_group": "P2_1/c", "share_of_atoms": 0.75, "formation_energy_eV_per_atom": -2.258, "structure_is_by_analogy": true}, {"formula": "Lu2O3", "space_group": "Ia-3", "share_of_atoms": 0.25, "formation_energy_eV_per_atom": -3.86, "structure_is_from": "the Materials Project"}], "energy_above_that_mixture_meV_per_atom": -20}, "structure": {"cell": {"a": 5.646, "b": 5.868, "c": 9.903, "beta": 124.72}, "sites": [["Ca", "4e", 0.2654, 0.0557, 0.7494], ["Lu", "2a", 0, 0, 0], ["Bi", "2d", 0.5, 0, 0.5], ["O", "4e", 0.138, 0.052, 0.2565], ["O", "4e", 0.2605, 0.6926, 0.0607], ["O", "4e", 0.3774, 0.2031, 0.0645]], "relaxed_in": "r²SCAN", "before_relaxation": {"source": "a calculated one from the Open Quantum Materials Database", "space_group": "P2_1/c", "cell": {"a": 5.648, "b": 5.846, "c": 9.884, "beta": 124.8}, "sites": [["Ca", "4e", 0.2657, 0.0548, 0.7504], ["Lu", "2a", 0, 0, 0], ["Bi", "2d", 0.5, 0, 0.5], ["O", "4e", 0.1348, 0.0522, 0.2547], ["O", "4e", 0.2619, 0.6945, 0.0628], ["O", "4e", 0.375, 0.2004, 0.0634]]}}, "notes_on_the_results": {"notes": ["Through its 8 O, Ca shares faces with 1 Lu and 1 Bi, edges with 4 Ca, 2 Lu and 2 Bi, and corners with 6 Ca, 1 Lu and 1 Bi. Through its 6 O, Lu shares faces with 2 Ca, edges with 4 Ca, and corners with 2 Ca and 6 Bi. Through its 6 O, Bi shares faces with 2 Ca, edges with 4 Ca, and corners with 2 Ca and 6 Lu.", "The relaxed crystal is itself among the listed phases, one from OQMD.", "No moments survive from a start with parallel spins.", "The band gap is indirect, from the zone-boundary point k = (0.5, 0, 0) to Γ. The least direct gap lies at Γ. Here k is in the reciprocal axes of the conventional cell."]}, "run_times": {"relaxation_and_ground_state": ["The learned potential PET-MAD, first guess at the structure, which DFT may not use (20 atoms): 12 s on 4 vCPUs (AMD EPYC).", "r²SCAN single point, 2 runs (20 atoms): 18 s (24 k-points) and 39 s (36 k-points, spin-polarised) on 4 vCPUs (Intel Xeon).", "r²SCAN single point (20 atoms, 150 k-points): 6 s on 16 vCPUs (AMD EPYC).", "r²SCAN relaxation (20 atoms, 36 k-points, 4 steps): 7 s on 16 vCPUs (Intel Xeon).", "r²SCAN single point with band energies (20 atoms, 36 k-points, bands at 97 k-points): 19 s on 16 vCPUs (Intel Xeon).", "r²SCAN single point with band energies (20 atoms, 36 k-points, bands at 20 k-points): 40 s on 4 vCPUs (Intel Xeon).", "r²SCAN+SOC single point with band energies, 2 runs (20 atoms, 24 k-points): 11 s (bands at 12 k-points) and 16 s (with a search for the band edges over many further k-points) on 16 vCPUs.", "Together these used 23 vCPU-minutes."]}}